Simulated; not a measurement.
{"formula": "TiPN3", "space_group": "C2/c", "property": "elastic stiffness", "method": {"name": "r²SCAN, from the stresses under strains of about 1% with the atoms relaxed, at 0 K", "program": "dft", "known_error": "In our tests of r²SCAN on semiconductors and insulators without moments, the bulk modulus was typically 6% from the measured one (167 crystals), and the shear modulus 4%, mostly too high (57)."}, "notes": ["The constants are the independent ones, in Voigt's notation, with x along a and y in the plane of a and b.", "The first three moduli are a polycrystal's, as Hill's means of Reuss's and Voigt's bounds, and they give the sound speeds and the Debye temperature. The hydrostatic bulk modulus is a single crystal's, in the limit of zero pressure. The minimum conductivity is Cahill's estimate of what vibrations alone would carry in the same solid fully disordered, at high temperature, and isn't the crystal's.", "An elastically stable crystal can still have unstable vibrations."], "caution": "The crystal's structure or ground state is in some doubt; see the notes after the results.", "values": {"bulk_modulus_GPa": 233, "shear_modulus_GPa": 142, "young_modulus_GPa": 354, "poisson_ratio": 0.25, "elastically_stable": true, "elastic_constants_GPa": {"C11": 414, "C12": 162, "C13": 145, "C22": 336, "C23": 133, "C33": 490, "C44": 172, "C55": 151, "C66": 137, "C15": 39.1, "C25": 3.6, "C35": -1.7, "C46": 9.4}, "density_g_per_cm3": 4.08, "hydrostatic_bulk_modulus_GPa": 230, "bulk_modulus_bounds_GPa": [230, 236], "shear_modulus_bounds_GPa": [139, 145], "universal_anisotropy_index": 0.26, "bulk_over_shear_modulus": 1.64, "young_moduli_along_x_y_z_GPa": [311, 258, 417], "linear_compressibilities_along_x_y_z_per_TPa": [1.31, 1.9, 1.14], "longitudinal_sound_speed_km_per_s": 10.2, "transverse_sound_speed_km_per_s": 5.89, "mean_sound_speed_km_per_s": 6.54, "debye_temperature_K": 909, "minimum_lattice_thermal_conductivity_W_per_m_K": 2.7}, "structure": {"cell": {"a": 9.349, "b": 8.65, "c": 4.965, "beta": 101.72}, "sites": [["Ti", "4e", 0, 0.104, 0.25], ["Ti", "4e", 0, 0.7156, 0.25], ["P", "8f", 0.2004, 0.413, 0.2936], ["N", "8f", 0.12, 0.0953, 0.6386], ["N", "8f", 0.1197, 0.2656, 0.1309], ["N", "8f", 0.1455, 0.4355, 0.5913]], "relaxed_in": "r²SCAN", "starting_structure": "a calculated one from the Materials Project"}, "ground_state": {"method": "r²SCAN", "program": "dft", "energy_above_hull_meV_per_atom": 76, "magnetic_order": "none"}, "notes_on_the_results": {"notes": ["The remaining notes are on the crystal's structure and ground state.", "Started from a learned potential's guess instead, DFT relaxes the crystal into another form, with space group C2/c and 10.47 Å³ per atom, which is 76 meV per atom lower.", "The crystal lies 76 meV per atom above another structure of this formula, one from our own calculations in space group C2/c too but with its atoms arranged differently.", "At its size, the gap in r²SCAN is typically 20 to 40% too narrow, by our tests, and can be under half the real one."]}, "run_times": {"this_property": ["r²SCAN relaxation in a fixed cell for the elastic constants, 9 runs (20 atoms, 300 k-points): from 17 s (2 steps) to 61 s (7 steps) on 16 vCPUs (AMD EPYC), summing to 5.8 min.", "r²SCAN single point for the elastic constants (20 atoms, 300 k-points): 11 s on 16 vCPUs (AMD EPYC).", "Together these used 96 vCPU-minutes."]}}